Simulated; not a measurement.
{"formula": "MgHgTe2", "space_group": "P-4m2", "property": "phonon spectrum", "method": {"name": "harmonic phonons by finite displacements in r²SCAN+rVV10", "program": "The DFT code for the forces and phonopy 4.13 for the dynamical matrices, with our own scripts for the force constants, their interpolation and the sums", "known_error": "In our tests of r²SCAN on insulators without moments, the highest optical frequency at Γ, without any longitudinal shift, was typically 1.3% from the measured one (91 crystals) and the entropy at 298 K 1.2% (62), with nine in ten within about 6 and 4%, but one soft polar mode was 30% too low. Those tests had phonopy's usual interpolation, and not this one, which hasn't been tested against measurement. It's least sure for the softest sound waves, which it can make too stiff or too soft, and so for the displacements, above all in layers, chains or molecules."}, "notes": ["The force constants are from frozen waves at 7 distinct wavevectors, on a superlattice that is at least 13 Å across.", "The LO–TO splitting is from Born charges and ε∞ found by perturbation theory with r²SCAN.", "The optical frequencies at Γ are without the shift of the longitudinal modes.", "The sums over the modes are given whether or not the crystal survives to each temperature, and leave out anharmonicity and thermal expansion.", "An instability between the calculated wavevectors could be missed, as could a weak one to a uniform strain.", "The Debye temperature is that of a Debye spectrum with the same mean frequency, and can lie far from the usual one, which rests on the sound waves.", "The values leave out spin–orbit coupling.", "The remaining notes are on the crystal's structure and ground state.", "Without spin–orbit coupling, a narrow gap in r²SCAN+rVV10 of a compound of Sb, Te, Hg or Tl can be too wide as well as too narrow.", "With spin–orbit coupling a gap in r²SCAN+rVV10 is usually too narrow, so it needn't be nearer the real one than the gap without."], "structure": {"cell": {"a": 4.606, "c": 6.416}, "sites": [["Mg", "1a", 0, 0, 0], ["Hg", "1c", 0.5, 0.5, 0.5], ["Te", "2g", 0, 0.5, 0.2432]], "relaxed_in": "r²SCAN+rVV10", "starting_structure": "a calculated one from the Open Quantum Materials Database"}, "values": {"has_imaginary_modes": false, "highest_frequency_cm-1": 277, "optical_frequencies_at_gamma_cm-1": [28, 28, 103, 120, 120, 126, 250, 250, 255], "highest_longitudinal_frequency_at_gamma_cm-1": 277, "frequencies_at_zone_boundary_cm-1": {"M": [12, 30, 30, 53, 118, 118, 126, 127, 130, 232, 260, 260], "R": [18, 21, 30, 36, 96, 106, 118, 130, 133, 244, 250, 265], "Z": [21, 21, 43, 43, 57, 93, 119, 119, 133, 247, 247, 277], "A": [21, 43, 43, 67, 116, 116, 118, 120, 140, 233, 251, 251], "X": [22, 35, 42, 49, 95, 102, 119, 123, 137, 247, 249, 253]}, "dispersion_cm-1": {"(ζ, 0, 0)": {"ζ = 0": [0, 0, 0, 28, 32, 103, 120, 126, 133, 250, 255, 265], "ζ = 1/8*": [11, 15, 24, 31, 44, 103, 121, 124, 135, 249, 252, 264], "ζ = 1/4*": [18, 27, 35, 38, 67, 106, 121, 121, 137, 247, 249, 260], "ζ = 3/8*": [21, 33, 40, 46, 86, 106, 120, 122, 137, 246, 249, 256], "ζ = 1/2": [22, 35, 42, 49, 95, 102, 119, 123, 137, 247, 249, 253]}, "(ζ, ζ, 0)": {"ζ = 0": [0, 0, 0, 28, 32, 103, 120, 126, 133, 250, 255, 265], "ζ = 1/8*": [16, 19, 28, 42, 47, 104, 122, 123, 136, 248, 251, 263], "ζ = 1/4*": [21, 31, 35, 57, 82, 109, 119, 127, 136, 238, 252, 260], "ζ = 3/8*": [18, 32, 33, 57, 108, 115, 122, 129, 132, 233, 256, 259], "ζ = 1/2": [12, 30, 30, 53, 118, 118, 126, 127, 130, 232, 260, 260]}, "(0, 0, ζ)": {"ζ = 0": [0, 0, 0, 28, 28, 116, 120, 120, 126, 250, 250, 277], "ζ = 1/8*": [9, 9, 19, 31, 31, 112, 120, 120, 128, 249, 249, 277], "ζ = 1/4*": [16, 16, 36, 36, 36, 105, 120, 120, 130, 248, 248, 277], "ζ = 3/8*": [20, 20, 41, 41, 50, 97, 119, 119, 132, 247, 247, 277], "ζ = 1/2": [21, 21, 43, 43, 57, 93, 119, 119, 133, 247, 247, 277]}}, "density_of_states": {"bin_width_cm-1": 20, "percent_of_modes": [3, 23, 7, 3, 5, 11, 23, 0, 0, 0, 0, 3, 18, 4]}, "mean_frequency_cm-1": 122, "mean_frequency_by_element_cm-1": {"Mg": 228, "Hg": 58, "Te": 101}, "debye_temperature_of_the_mean_frequency_K": 234, "widest_gap_cm-1": 92, "branch_groups": [{"branches": 9, "range_cm-1": [0, 140], "kinetic_energy_percent": {"Te": 63, "Hg": 33}}, {"branches": 3, "range_cm-1": [232, 277], "kinetic_energy_percent": {"Mg": 88, "Te": 12}}], "zero_point_energy_meV_per_atom": 22.7, "vibrational_free_energy_meV_per_atom": {"50 K": 20, "100 K": 11, "200 K": -20, "298 K": -62, "600 K": -236, "1000 K": -526}, "vibrational_entropy_J_per_K_mol_atoms": {"50 K": 11.3, "100 K": 22.1, "200 K": 36.7, "298 K": 46.1, "600 K": 63.1, "1000 K": 75.8}, "isochoric_heat_capacity_J_per_K_mol_atoms": {"50 K": 12.4, "100 K": 18.7, "200 K": 22.9, "298 K": 23.9, "600 K": 24.7, "1000 K": 24.8}, "isochoric_specific_heat_at_298_K_J_per_g_K": 0.199, "mean_on_site_force_constant_N_per_m": {"Mg": 80, "Hg": 62, "Te": 99}, "rms_displacement_along_one_axis_at_298_K_Å": {"Mg": 0.153, "Hg": 0.192, "Te": 0.144}, "rms_displacement_along_one_axis_at_0_K_Å": {"Mg": 0.065, "Hg": 0.048, "Te": 0.044}, "rms_displacement_by_axis_at_298_K_Å": {"Mg": {"c": 0.151, "perpendicular to c": 0.154}, "Hg": {"c": 0.206, "perpendicular to c": 0.185}, "Te": {"c": 0.141, "perpendicular to c": 0.145}}}, "ground_state": {"method": "r²SCAN+rVV10", "program": "dft", "energy_above_hull_meV_per_atom": 15, "magnetic_order": "none"}, "notes_on_the_results": {"notes": ["For the interpolation, each force constant, apart from the dipoles' part, which is summed by Ewald's method, is shared among its pair's periodic images, with weights that fall as the seventh power of their distance, and the shares are then adjusted to meet Born and Huang's conditions of rotational invariance and zero stress. That leaves the modes at the superlattice's own wavevectors as they were calculated.", "The zone's boundary is listed only where a wave doubles the cell. The softest mode there has 78% of its kinetic energy on Hg and 22% on Te. Hg moves furthest.", "The dispersion's lines are in the reciprocal axes of the conventional cell, and run from Γ up to the wave that doubles the primitive cell. A point with * is interpolated, which is least sure for the lowest branches, and can make a real mode imaginary, or an imaginary one real. At ζ = 0 the longitudinal modes have their shift for that direction."]}, "run_times": {"this_property": ["r²SCAN+rVV10 single point, 7 runs (4 atoms, 256 k-points): 13 to 26 s each on 4 vCPUs (AMD EPYC), summing to 2.7 min.", "r²SCAN+rVV10 single point, 21 runs: from 9 s (8 atoms, 128 k-points) to 29 s (16 atoms, 64 k-points) on 16 vCPUs (AMD EPYC), summing to 5.5 min.", "r²SCAN DFPT permittivity and Born charges with their ground state (4 atoms, 150 k-points, 700-point k-mesh for the density and further k-points of its own for the field's response): 96 s on 4 vCPUs (AMD EPYC).", "phonopy, phonon spectrum and thermal properties from given force constants (4 atoms): 2 s on 4 vCPUs (AMD EPYC).", "phonopy, phonon spectrum and thermal properties from given force constants (4 atoms): 1 s on 1 vCPU (Intel Xeon).", "phonopy, phonon density of states from given force constants (4 atoms): 1 s on 1 vCPU (Intel Xeon).", "phonopy, phonon dispersion from given force constants (4 atoms): 1 s on 1 vCPU (Intel Xeon).", "Together these used 1.7 vCPU-hours."]}}